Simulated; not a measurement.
{"material": "Re(0001) on SiO₂(0001) (quartz structure)", "family": "metal films on oxides and halides", "design": {"metal": "Re(0001)", "substrate": "SiO2(0001)"}, "interface": "Re(0001) on SiO₂(0001) (quartz structure)", "metal_structure": "hcp", "model": "A clean film on a clean face, at 0 K. It is strained to a common cell with at least six of its atoms to a layer, and never to a smaller one or a multiple of that, even where the two lattices match, so it usually meets the face at many different sites. The work of adhesion is the work to part them, or twice the metal's surface energy if that is less. The contact angle follows from it by the Young–Dupré equation.", "method": "r²SCAN+rVV10 with PAW, in the DFT code. The learned potential PET-MAD searched for the face's reconstruction and the film's placing, and DFT relaxed the lowest that it found, with the ceramic's lower half held and the film's outer layers rigid. There is no dipole correction. Each material's crystal, the ceramic's surface energy and the metal's were calculated once beforehand, and aren't among this design's timed runs. The crystals are from the DFT code, and a surface energy whose method isn't given above is from the DFT code.", "check_against_measurements": {"summary": "The work of adhesion was compared with published wetting, mostly read at second hand (Harding 1970, Ogino 1973, Li 1992, Gladkikh 2015, and others). Nearly all is of liquid drops, whose works were divided by 0.78, the median ratio of the liquids' measured tensions to the calculated surface energies. On 46 pairs, changes were 0.73 J/m² off, against 0.84 for predicting none, but changes of substrate alone were no better than predicting none, and Fe, Co and Ni on silica came out about 1 J/m² too low. So the least change is supported only for a change of metal. A single contact angle, fitted to all pairs, does better, at 0.60. Pairs that reacted in the laboratory were left out, though some are allowed here, such as Ti on MgO. The angle was not scored, and the height and the barrier are unchecked. Three pairs that were found later, on Y₂O₃ and BaTiO₃, were missed by 0.4 to 0.6 J/m², and leave those figures nearly as they are. Only 16 of the listed crystals were compared, so the rest are unchecked, as are films of Sb, Bi and compounds.", "properties": {"work of adhesion": {"bar": "missed, with an error in a change of 0.73 J/m² where at most 0.45 was allowed, and 73% of signs right where 80% were needed", "least_change_taken_as_resolved": "0.8 J/m²"}}, "failed": {"a work of adhesion's change between two substrates": "an error in a change of 0.68 J/m², against a bar of 0.45 and 0.60 for predicting no change"}}, "work_of_adhesion_J_per_m2": 0.34, "work_to_part_J_per_m2": 0.34, "work_to_part_before_sides_relax_J_per_m2": 0.34, "work_to_part_by_PET_MAD_J_per_m2": 0.14, "given_back_as_sides_relax_J_per_m2": {"film": 0.0, "ceramic": 0.0}, "contact_angle_degrees": 153, "metal_surface_energy_J_per_m2": 3.21, "ceramic_surface_energy_mean_of_both_faces_J_per_m2": 0.79, "first_layer_above_highest_ceramic_atom_angstrom": 3.32, "first_layer_to_nearest_ceramic_atom": {"Re–O": {"least_angstrom": 3.33, "mean_angstrom": 3.62, "film_atoms": 13, "film_atoms_near_the_least": 6, "near_means_within_angstrom": 0.35}, "Re–Si": {"least_angstrom": 4.03, "mean_angstrom": 4.24, "film_atoms": 13, "film_atoms_near_the_least": 10, "near_means_within_angstrom": 0.35}}, "in_the_top_angstrom_of_a_cell_of_the_bare_face": "3 O and 2 Si", "area_angstrom2": 82.3, "film_principal_strains": [-0.018, -0.018], "angle_as_laid_between_film_shortest_in_plane_bond_and_face_shortest_repeat_degrees": 13.9, "k_mesh": [3, 3, 1], "electron_barrier_with_HSE06_edges_eV": 2.93, "ceramic_HSE06_gap_on_its_mesh_eV": 7.91, "barrier_range_over_the_middle_atoms_eV": 0.13, "barrier_definition": "The bulk's HSE06 conduction edge, lined up on the electrostatic potential at the slab's middle atoms, less the slab's r²SCAN+rVV10 Fermi level. The range is the span of those atoms' line-ups. That span is between single sites of a thin, relaxed slab, and isn't the mean's error. In 173 test designs the innermost atoms alone moved the mean by at most about 0.25 eV.", "structure_relaxed_by_PET_MAD": {"cell_angstrom": [[-4.873, 8.44, 0.0], [-9.746, 0.0, 0.0], [0.0, 0.0, 34.197]], "elements": ["O", "O", "O", "O", "Si", "Si", "Si", "Si", "O", "O", "O", "O", "O", "O", "O", "O", "Si", "Si", "Si", "Si", "O", "O", "O", "O", "O", "O", "O", "O", "Si", "Si", "Si", "Si", "O", "O", "O", "O", "O", "O", "O", "O", "Si", "Si", "Si", "Si", "O", "O", "O", "O", "O", "O", "O", "O", "Si", "Si", "Si", "Si", "O", "O", "O", "O", "O", "O", "O", "O", "Si", "Si", "Si", "Si", "O", "O", "O", "O", "O", "O", "O", "O", "Si", "Si", "Si", "Si", "O", "O", "O", "O", "O", "O", "O", "O", "Si", "Si", "Si", "Si", "O", "O", "O", "O", "O", "O", "O", "O", "Si", "Si", "Si", "Si", "O", "O", "O", "O", "Re", "Re", "Re", "Re", "Re", "Re", "Re", "Re", "Re", "Re", "Re", "Re", "Re", "Re", "Re", "Re", "Re", "Re", "Re", "Re", "Re", "Re", "Re", "Re", "Re", "Re", "Re", "Re", "Re", "Re", "Re", "Re", "Re", "Re", "Re", "Re", "Re", "Re", "Re", "Re", "Re", "Re", "Re", "Re", "Re", "Re", "Re", "Re", "Re", "Re", "Re", "Re"], "positions_angstrom": [[-5.462, 6.507, 5.584], [-10.335, 6.507, 5.584], [-3.026, 2.287, 5.584], [-7.899, 2.287, 5.584], [-6.052, 7.893, 6.124], [-10.925, 7.893, 6.124], [-3.616, 3.673, 6.124], [-8.488, 3.673, 6.124], [-5.089, 0.677, 5.731], [-9.962, 0.677, 5.731], [-7.525, 4.896, 5.731], [-12.398, 4.896, 5.731], [-7.515, 8.159, 5.5], [-12.387, 8.159, 5.5], [-5.078, 3.939, 5.5], [-9.951, 3.939, 5.5], [-3.554, 0.877, 6.151], [-8.427, 0.877, 6.151], [-5.991, 5.097, 6.151], [-10.864, 5.097, 6.151], [-3.76, 3.557, 7.738], [-8.633, 3.557, 7.738], [-6.196, 7.777, 7.738], [-11.069, 7.777, 7.738], [-3.422, 0.825, 7.778], [-8.295, 0.825, 7.778], [-5.859, 5.045, 7.778], [-10.732, 5.045, 7.778], [-7.375, 8.308, 8.711], [-12.248, 8.308, 8.711], [-4.939, 4.088, 8.711], [-9.812, 4.088, 8.711], [-5.902, 2.926, 9.27], [-10.775, 2.926, 9.27], [-8.338, 7.146, 9.27], [-13.211, 7.146, 9.27], [-1.797, 0.557, 9.984], [-6.67, 0.557, 9.984], [-4.233, 4.777, 9.984], [-9.106, 4.777, 9.984], [-1.138, 1.922, 10.525], [-6.011, 1.922, 10.525], [-3.574, 6.142, 10.525], [-8.447, 6.142, 10.525], [-4.532, 1.703, 11.128], [-9.405, 1.703, 11.128], [-6.968, 5.923, 11.128], [-11.841, 5.923, 11.128], [-2.087, 2.487, 11.708], [-6.96, 2.487, 11.708], [-4.524, 6.707, 11.708], [-9.397, 6.707, 11.708], [-3.567, 2.261, 12.306], [-8.44, 2.261, 12.306], [-6.004, 6.481, 12.306], [-10.876, 6.481, 12.306], [-4.088, 3.646, 12.954], [-8.953, 3.641, 12.99], [-6.499, 7.881, 12.945], [-11.336, 7.902, 12.931], [-3.563, 1.149, 13.493], [-8.406, 1.152, 13.501], [-5.993, 5.364, 13.502], [-10.881, 5.37, 13.493], [-7.505, 8.421, 14.076], [-12.322, 8.441, 14.08], [-5.058, 4.204, 14.11], [-9.959, 4.211, 14.113], [-5.881, 2.975, 14.772], [-10.848, 2.991, 14.698], [-8.375, 7.177, 14.63], [-13.16, 7.172, 14.622], [-1.855, 0.575, 15.371], [-6.661, 0.579, 15.381], [-4.227, 4.811, 15.362], [-9.208, 4.841, 15.415], [-1.362, 1.996, 15.92], [-6.17, 1.978, 15.988], [-3.674, 6.22, 15.871], [-8.62, 6.25, 15.906], [-4.965, 1.652, 17.051], [-9.818, 1.701, 16.87], [-7.313, 5.902, 16.817], [-12.14, 5.877, 16.83], [-2.438, 2.682, 16.941], [-7.263, 2.676, 16.973], [-4.709, 6.998, 16.856], [-9.576, 7.081, 16.941], [-4.846, 1.607, 18.664], [-9.673, 1.588, 18.474], [-7.176, 5.838, 18.425], [-12.056, 5.76, 18.44], [-6.293, 1.907, 19.349], [-1.387, 1.742, 19.165], [-8.61, 6.057, 19.145], [-3.768, 6.012, 19.101], [-4.296, 0.171, 19.144], [-9.012, 0.179, 18.887], [-6.617, 4.405, 18.877], [-11.484, 4.327, 18.891], [-9.614, 7.175, 18.55], [-4.702, 7.17, 18.455], [-7.252, 2.966, 18.556], [-2.355, 2.884, 18.538], [-8.764, 2.788, 19.073], [-3.817, 2.736, 19.209], [-11.108, 6.9, 19.061], [-6.208, 6.997, 18.99], [-1.84, 0.834, 22.013], [-3.723, 2.78, 22.003], [-6.351, 2.115, 21.985], [-8.97, 1.475, 22.04], [-5.608, 4.726, 22.026], [-8.226, 4.075, 22.031], [-10.84, 3.428, 22.029], [-7.473, 6.666, 22.028], [-10.106, 6.02, 22.027], [-12.738, 5.374, 22.031], [-9.338, 8.605, 22.018], [-11.974, 7.956, 22.029], [-4.852, 7.321, 22.032], [-10.468, 1.904, 24.206], [-2.601, 3.85, 24.195], [-5.224, 3.2, 24.177], [-7.836, 2.556, 24.195], [-4.476, 5.799, 24.21], [-7.097, 5.156, 24.205], [-9.72, 4.502, 24.21], [-6.349, 7.754, 24.204], [-8.974, 7.102, 24.205], [-11.596, 6.447, 24.204], [-3.346, 1.257, 24.186], [-5.971, 0.61, 24.185], [-13.466, 8.395, 24.214], [-1.847, 0.826, 26.472], [-3.722, 2.774, 26.472], [-6.345, 2.124, 26.472], [-8.969, 1.475, 26.472], [-5.596, 4.721, 26.472], [-8.219, 4.072, 26.472], [-10.843, 3.423, 26.472], [-7.47, 6.669, 26.472], [-10.094, 6.02, 26.472], [-12.717, 5.37, 26.472], [-9.344, 8.616, 26.472], [-11.968, 7.967, 26.472], [-4.846, 7.318, 26.472], [-10.468, 1.908, 28.697], [-2.597, 3.856, 28.697], [-5.221, 3.206, 28.697], [-7.845, 2.557, 28.697], [-4.471, 5.803, 28.697], [-7.095, 5.154, 28.697], [-9.719, 4.505, 28.697], [-6.345, 7.751, 28.697], [-8.969, 7.102, 28.697], [-11.593, 6.452, 28.697], [-3.347, 1.259, 28.697], [-5.97, 0.609, 28.697], [-13.467, 8.4, 28.697]]}, "structure_relaxed_by_DFT": {"cell_angstrom": [[-4.873, 8.44, 0.0], [-9.746, 0.0, 0.0], [0.0, 0.0, 34.197]], "elements": ["O", "O", "O", "O", "Si", "Si", "Si", "Si", "O", "O", "O", "O", "O", "O", "O", "O", "Si", "Si", "Si", "Si", "O", "O", "O", "O", "O", "O", "O", "O", "Si", "Si", "Si", "Si", "O", "O", "O", "O", "O", "O", "O", "O", "Si", "Si", "Si", "Si", "O", "O", "O", "O", "O", "O", "O", "O", "Si", "Si", "Si", "Si", "O", "O", "O", "O", "O", "O", "O", "O", "Si", "Si", "Si", "Si", "O", "O", "O", "O", "O", "O", "O", "O", "Si", "Si", "Si", "Si", "O", "O", "O", "O", "O", "O", "O", "O", "Si", "Si", "Si", "Si", "O", "O", "O", "O", "O", "O", "O", "O", "Si", "Si", "Si", "Si", "O", "O", "O", "O", "Re", "Re", "Re", "Re", "Re", "Re", "Re", "Re", "Re", "Re", "Re", "Re", "Re", "Re", "Re", "Re", "Re", "Re", "Re", "Re", "Re", "Re", "Re", "Re", "Re", "Re", "Re", "Re", "Re", "Re", "Re", "Re", "Re", "Re", "Re", "Re", "Re", "Re", "Re", "Re", "Re", "Re", "Re", "Re", "Re", "Re", "Re", "Re", "Re", "Re", "Re", "Re"], "positions_angstrom": [[-5.462, 6.507, 5.584], [-10.335, 6.507, 5.584], [-3.026, 2.287, 5.584], [-7.899, 2.287, 5.584], [-6.052, 7.893, 6.124], [-10.925, 7.893, 6.124], [-3.616, 3.673, 6.124], [-8.488, 3.673, 6.124], [-5.089, 0.677, 5.731], [-9.962, 0.677, 5.731], [-7.525, 4.896, 5.731], [-12.398, 4.896, 5.731], [-7.515, 8.159, 5.5], [-12.387, 8.159, 5.5], [-5.078, 3.939, 5.5], [-9.951, 3.939, 5.5], [-3.554, 0.877, 6.151], [-8.427, 0.877, 6.151], [-5.991, 5.097, 6.151], [-10.864, 5.097, 6.151], [-3.76, 3.557, 7.738], [-8.633, 3.557, 7.738], [-6.196, 7.777, 7.738], [-11.069, 7.777, 7.738], [-3.422, 0.825, 7.778], [-8.295, 0.825, 7.778], [-5.859, 5.045, 7.778], [-10.732, 5.045, 7.778], [-7.375, 8.308, 8.711], [-12.248, 8.308, 8.711], [-4.939, 4.088, 8.711], [-9.812, 4.088, 8.711], [-5.902, 2.926, 9.27], [-10.775, 2.926, 9.27], [-8.338, 7.146, 9.27], [-13.211, 7.146, 9.27], [-1.797, 0.557, 9.984], [-6.67, 0.557, 9.984], [-4.233, 4.777, 9.984], [-9.106, 4.777, 9.984], [-1.138, 1.922, 10.525], [-6.011, 1.922, 10.525], [-3.574, 6.142, 10.525], [-8.447, 6.142, 10.525], [-4.532, 1.703, 11.128], [-9.405, 1.703, 11.128], [-6.968, 5.923, 11.128], [-11.841, 5.923, 11.128], [-2.087, 2.487, 11.708], [-6.96, 2.487, 11.708], [-4.524, 6.707, 11.708], [-9.397, 6.707, 11.708], [-3.567, 2.261, 12.306], [-8.44, 2.261, 12.306], [-6.004, 6.481, 12.306], [-10.876, 6.481, 12.306], [-4.068, 3.664, 12.926], [-8.939, 3.664, 12.935], [-6.496, 7.889, 12.925], [-11.36, 7.894, 12.921], [-3.562, 1.137, 13.474], [-8.429, 1.139, 13.475], [-5.998, 5.356, 13.476], [-10.875, 5.359, 13.474], [-7.497, 8.417, 14.083], [-12.357, 8.423, 14.082], [-5.06, 4.198, 14.09], [-9.94, 4.2, 14.09], [-5.901, 2.939, 14.641], [-10.799, 2.943, 14.619], [-8.344, 7.15, 14.606], [-13.202, 7.152, 14.598], [-1.84, 0.581, 15.356], [-6.699, 0.582, 15.358], [-4.258, 4.803, 15.351], [-9.16, 4.809, 15.365], [-1.309, 2.001, 15.898], [-6.164, 1.994, 15.918], [-3.71, 6.219, 15.882], [-8.599, 6.222, 15.895], [-4.891, 1.671, 16.871], [-9.76, 1.693, 16.824], [-7.304, 5.89, 16.814], [-12.164, 5.9, 16.811], [-2.359, 2.757, 16.871], [-7.215, 2.755, 16.885], [-4.752, 6.998, 16.844], [-9.616, 7.018, 16.871], [-4.777, 1.604, 18.496], [-9.641, 1.604, 18.446], [-7.188, 5.822, 18.438], [-12.061, 5.813, 18.435], [-6.239, 1.825, 19.145], [-1.361, 1.794, 19.094], [-8.648, 6.032, 19.092], [-3.782, 6.025, 19.074], [-4.179, 0.178, 18.925], [-9.025, 0.179, 18.856], [-6.595, 4.397, 18.873], [-11.467, 4.384, 18.861], [-9.61, 7.176, 18.486], [-4.733, 7.175, 18.456], [-7.193, 2.954, 18.495], [-2.319, 2.941, 18.483], [-8.7, 2.782, 19.014], [-3.813, 2.774, 19.042], [-11.114, 6.983, 19.003], [-6.236, 6.999, 18.983], [-1.857, 0.824, 22.463], [-3.735, 2.77, 22.46], [-6.356, 2.116, 22.457], [-8.98, 1.469, 22.477], [-5.612, 4.718, 22.467], [-8.234, 4.066, 22.472], [-10.853, 3.421, 22.472], [-7.484, 6.667, 22.471], [-10.109, 6.014, 22.473], [-12.738, 5.365, 22.471], [-9.354, 8.61, 22.469], [-11.98, 7.96, 22.467], [-4.86, 7.314, 22.479], [-10.482, 1.903, 24.584], [-2.611, 3.85, 24.58], [-5.234, 3.2, 24.576], [-7.855, 2.553, 24.582], [-4.485, 5.797, 24.587], [-7.108, 5.149, 24.583], [-9.732, 4.5, 24.586], [-6.36, 7.748, 24.583], [-8.983, 7.097, 24.585], [-11.606, 6.447, 24.582], [-3.36, 1.255, 24.578], [-5.984, 0.605, 24.579], [-13.479, 8.395, 24.586], [-1.86, 0.821, 26.904], [-3.735, 2.769, 26.904], [-6.358, 2.12, 26.904], [-8.982, 1.47, 26.904], [-5.609, 4.716, 26.904], [-8.232, 4.067, 26.904], [-10.856, 3.418, 26.904], [-7.483, 6.664, 26.904], [-10.107, 6.015, 26.904], [-12.73, 5.366, 26.904], [-9.357, 8.612, 26.904], [-11.981, 7.963, 26.904], [-4.859, 7.313, 26.904], [-10.482, 1.903, 29.129], [-2.61, 3.851, 29.129], [-5.234, 3.202, 29.129], [-7.858, 2.552, 29.129], [-4.484, 5.798, 29.129], [-7.108, 5.149, 29.129], [-9.732, 4.5, 29.129], [-6.358, 7.746, 29.129], [-8.982, 7.097, 29.129], [-11.606, 6.448, 29.129], [-3.36, 1.254, 29.129], [-5.984, 0.605, 29.129], [-13.48, 8.395, 29.129]]}, "run_times": ["search of a film's placings with PET-MAD (160 atoms): 132 s on 16 vCPUs (AMD EPYC).", "r²SCAN+rVV10 relaxation of a slab, 5 runs (52 to 160 atoms): 72 to 593 s each on 16 vCPUs (AMD EPYC).", "r²SCAN+rVV10 relaxation of a joined cell (160 atoms): 538 s on 16 vCPUs (AMD EPYC).", "r²SCAN+rVV10 relaxation of a bare slab, 2 runs (108 atoms): 110 to 154 s each on 16 vCPUs (AMD EPYC, Intel Xeon).", "r²SCAN+rVV10 relaxation of a bare film in the DFT code, 2 runs (52 atoms): 95 to 140 s each on 16 vCPUs (AMD EPYC).", "r²SCAN+rVV10 single point of a crystal (9 atoms): 11 s on 16 vCPUs (Intel Xeon).", "HSE06 single point of a crystal (9 atoms): 10 s on 16 vCPUs (AMD EPYC).", "r²SCAN+rVV10 single point of a joined cell (160 atoms): 106 s on 16 vCPUs (AMD EPYC)."]}